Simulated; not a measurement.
{"formula": "Rb6HgSe4", "space_group": "P6_3mc", "property": "second-order optical susceptibility", "method": {"name": "r²SCAN perturbation theory to third order, for the electrons at low frequency with the ions held, on the structure from r²SCAN+rVV10", "program": "The DFT code, with our own scripts for the figures over directions", "known_error": "In our tests on 17 crystals with gaps over 1.5 eV in r²SCAN, a main entry was typically 15% from the one measured with infrared light and at worst 3 times it, in NaNO₂, and small entries were far rougher."}, "notes": ["The response has local fields but no excitons, and keeps r²SCAN's own gap, which is about 1.7 eV on its k-mesh, though a mesh can miss the band edges.", "d is half of χ⁽²⁾, in Voigt's notation with x along a and z along c. Symmetry, and Kleinman's at low frequency, gives the entries that aren't listed, and all change sign in the inverted crystal.", "A powder's d is Kurtz and Perry's root mean square over orientations, which ignores phase matching. The largest d is a size, without its sign.", "The tests that give the known error had no compound of Hg.", "The values leave out spin–orbit coupling.", "The remaining notes are on the crystal's structure and ground state.", "The gap in r²SCAN+rVV10 is typically 20 to 30% too narrow, by our tests."], "values": {"powder_d_pm_per_V": 2.16, "largest_d_with_pump_and_harmonic_polarised_alike_pm_per_V": 5.3, "light_polarised_for_that_d": "along c", "d_pm_per_V": {"d33": 5.3, "d31": -0.93}, "refractive_indices_for_light_polarised": {"across c": 1.964, "along c": 1.987}, "miller_ratio_pm_per_V": 0.09}, "structure": {"cell": {"a": 10.73, "c": 8.102}, "sites": [["Rb", "6c", 0.1494, 0.8506, 0], ["Rb", "6c", 0.4756, 0.5244, 0.3185], ["Hg", "2b", "1/3", "2/3", 0.6949], ["Se", "2b", "1/3", "2/3", 0.0345], ["Se", "6c", 0.1931, 0.8069, 0.595]], "relaxed_in": "r²SCAN+rVV10", "starting_structure": "a calculated one from the Materials Project"}, "ground_state": {"method": "r²SCAN+rVV10", "program": "dft", "energy_above_hull_meV_per_atom": 0, "magnetic_order": "none"}, "notes_on_the_results": {"notes": ["Miller's ratio is the powder's d over the cube of the mean linear susceptibility. The run bounds its own numerical error at 0.02 pm/V in an entry of d."]}, "run_times": {"this_property": ["r²SCAN DFPT Raman tensors and χ⁽²⁾ with their ground state (22 atoms, 3×3×3 k-mesh, 36-point k-mesh for the density and further k-points of its own for the field's response): 16 min on 16 vCPUs (Intel Xeon)."]}}